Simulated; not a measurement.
{"material": "amorphous Sn₅₈Zn₂₇W₁₅ oxide", "nominal_atomic_percent": {"O": 65.28, "Sn": 20.14, "W": 5.21, "Zn": 9.38}, "how_its_cells_were_made": "The learned potential PET-MAD-S 1.6 cooled 6 melts of about 99 atoms (starting temperature 3200 to 3400 K) at 70 to 76 K/ps, with its pressure corrected to DFT's, to 45% of their starting temperature, and then to 300 K in a few ps. VASP, in r²SCAN+rVV10 without spin, then relaxed each glass's atoms and volume at 0 K. Springs kept the hot anions from pairing. So fast a quench leaves more disorder than a real glass has, and the composition may really crystallise or unmix.", "cell": "Number 3 of 6. One cell's values scatter about the glass's.", "atoms_in_the_cell": {"O": 64, "Sn": 20, "W": 5, "Zn": 9}, "structure": {"method": "A learned potential's quench, last relaxed in r²SCAN+rVV10 by our DFT code.", "cubic_cell_side_angstrom": 10.706, "positions_angstrom": {"O": [[5.02, 4.79, 7.69], [4.61, 7.11, 9.01], [2.2, 7.45, 7.94], [9.83, 0.32, 9.04], [3.25, 8.98, 0.78], [10.42, 5.86, 9.0], [6.44, 4.26, 0.63], [0.5, 1.24, 3.21], [6.17, 10.08, 0.36], [7.32, 4.54, 3.34], [7.07, 1.29, 9.56], [6.62, 4.63, 5.74], [0.85, 7.02, 3.58], [7.68, 8.61, 2.27], [5.68, 9.94, 2.91], [4.62, 3.81, 3.0], [9.86, 8.4, 6.98], [4.09, 4.37, 0.03], [2.64, 0.75, 4.91], [7.29, 3.46, 8.08], [9.67, 3.02, 2.58], [3.78, 1.57, 2.11], [8.45, 1.16, 7.18], [1.19, 3.41, 0.59], [9.1, 5.15, 6.8], [9.36, 8.38, 9.7], [8.35, 0.67, 3.63], [6.22, 6.99, 3.94], [9.0, 2.79, 5.11], [1.63, 9.01, 5.62], [5.51, 7.24, 1.12], [4.48, 9.9, 6.18], [3.99, 2.54, 5.85], [3.89, 7.89, 3.27], [9.02, 5.9, 1.49], [9.13, 2.98, 0.03], [8.89, 6.73, 4.49], [1.21, 9.21, 9.43], [1.3, 5.8, 6.13], [0.91, 3.0, 6.06], [4.97, 1.31, 7.75], [2.46, 5.74, 2.09], [6.71, 9.74, 8.33], [7.5, 9.88, 5.67], [4.35, 7.34, 6.29], [0.05, 8.31, 1.35], [10.51, 4.57, 4.32], [2.18, 0.64, 7.6], [4.54, 1.49, 10.35], [6.82, 1.98, 1.74], [2.17, 4.66, 8.48], [10.4, 0.79, 5.52], [3.59, 5.28, 5.03], [1.97, 9.62, 2.85], [7.03, 7.32, 6.91], [9.18, 0.29, 1.06], [4.27, 9.74, 8.87], [7.28, 6.12, 9.51], [6.5, 1.8, 5.42], [1.93, 6.85, 10.61], [10.46, 2.82, 8.3], [1.73, 3.32, 3.64], [9.87, 9.01, 4.1], [1.09, 0.56, 0.53]], "Sn": [[8.1, 3.86, 1.6], [5.45, 8.42, 7.55], [3.05, 8.29, 9.64], [5.45, 5.13, 4.13], [2.03, 7.77, 1.95], [3.3, 5.85, 7.18], [7.38, 0.04, 1.98], [0.26, 7.7, 8.49], [7.21, 5.48, 7.69], [8.7, 2.19, 8.93], [0.76, 10.2, 4.28], [5.67, 3.01, 6.92], [2.21, 4.89, 0.01], [8.58, 4.79, 4.87], [10.64, 2.02, 1.17], [1.79, 5.28, 3.99], [5.0, 2.88, 1.18], [9.41, 7.56, 2.7], [10.45, 9.85, 10.69], [0.32, 4.54, 7.51]], "W": [[5.62, 8.13, 2.63], [5.61, 0.26, 9.61], [8.03, 0.86, 5.41], [0.1, 2.62, 4.47], [3.54, 0.74, 6.49]], "Zn": [[8.93, 6.51, 10.37], [3.45, 2.35, 3.82], [0.3, 7.58, 5.45], [5.54, 5.78, 10.4], [0.28, 1.06, 7.49], [2.8, 0.11, 1.49], [8.61, 9.64, 8.2], [8.31, 8.15, 5.63], [3.38, 8.52, 5.07]]}}, "density": {"method": "The volume that VASP's r²SCAN+rVV10 gave after the learned potential's quench.", "known_error": "It was 4% from the measured density (root mean square) in 45 oxide glasses and dense films.", "g_per_cm3": 6.64}, "thermal_conductivity": {"method": "Calculated by the harmonic theory of Allen and Feldman, in r²SCAN+rVV10 without spin, by our plane-wave PAW DFT code. That relaxed the cell's atoms again at its volume, to 0.003 eV/Å, and found its force constants by perturbation theory, at 500 eV and Γ. They were interpolated to 4×4×4 wavevectors, with the long-ranged forces of the Born charges. A mode's diffusivity sums its couplings to the others by the heat flux, and we gave that sum's delta function a Gaussian's standard deviation of 1.1 meV, which is four spacings of the lower half of the modes. The modes have Bose–Einstein statistics, and the structure is frozen at every temperature. Anharmonicity, the long free paths of sound waves, any electrons' heat and a film's interfaces are left out.", "known_error": "It usually reads low, and it failed its check on films. For about 55 bulk oxide glasses at room temperature, it gave a median 0.8 of the measured value, and 0.65 to 1.1 for eight in ten. About a quarter of those were measured as diffusivities, which we multiplied by our own heat capacities. For 19 oxide and nitride films the median was 0.8 too, but that range was 0.5 to 1.6, and it predicted the changes between one laboratory's films no better than assuming none. In–Zn and In–Ga–Zn oxides read 0.45 to 0.75, and no oxide of Hf or Zr could be checked. Other temperatures are nearly unchecked, and the cold values can be much lower still, as Si₃N₄'s was at 100 K.", "at_300_k_w_per_m_k": 0.741, "along_x_y_and_z_at_300_k_w_per_m_k": [0.698, 0.789, 0.738], "by_temperature_w_per_m_k": {"100 K": 0.411, "150 K": 0.543, "200 K": 0.633, "250 K": 0.696, "300 K": 0.741, "400 K": 0.798, "500 K": 0.829, "600 K": 0.848}}, "dielectric_response": {"method": "Perturbation theory in r²SCAN+rVV10 by our DFT code, on a shifted 2×2×2 mesh, with the ions' part from the harmonic modes at Γ. One soft mode can dominate that part in a cell.", "known_error": "These weren't themselves checked against measurements. In 356 oxide cells both constants were a median 2% above those of a method in VASP, whose static constant erred by about 25% against measured oxides. That one was 1.6 to 1.8 times too high for five of nine films with much La or Zr, and only 0.4 to 0.6 of the four highest measured constants, those of Nb₂O₅, SrTa₂O₆, LaLuO₃ and a bismuth borate.", "electronic_dielectric_constant": 4.32, "static_dielectric_constant": 16.2, "mean_born_charges_e": {"O": -2.1, "Sn": 4.24, "W": 5.69, "Zn": 2.31}}, "run_times": ["r²SCAN+rVV10 relaxation, perturbation theory with a field and Allen–Feldman sums in our DFT code (98 atoms): 794 s on 16 vCPUs (AMD EPYC)."]}